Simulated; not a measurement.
{"formula": "CoFeBrCl4", "space_group": "C2/m", "property": "effective masses", "method": {"name": "r²SCAN+U+rVV10 without spin–orbit coupling or phonons, as the bare bands' conductivity masses, averaged over each edge's carriers at 300 K", "program": "The DFT code and BoltzTraP2 26.3.1"}, "notes": ["A carrier's mass is the harmonic mean over directions.", "The distance to the next band is the least at one k-point, among the states within 0.1 eV of the edge.", "The moments are held in their order, which a real crystal may have lost at 300 K. Another order, even of nearly the same energy, can halve or double a heavy mass.", "Values are capped at 50 mₑ. A heavier mass is only rough, and the interpolation's noise can make it far too light.", "These masses can depend strongly on the U, and with the same U two codes differed by a quarter in one of our tests. Real carriers in such a crystal may hop as small polarons, which are left out.", "The remaining notes are on the crystal's structure and ground state.", "In our tests on five chlorides and bromides, the gap in r²SCAN with a U was up to 1.5 eV too narrow.", "r²SCAN+U+rVV10 can choose the wrong magnetic order, or give one to a crystal that really has none."], "caution": "Some of these results are doubtful; see the notes after them.", "values": {"electron_mass_mₑ": 25, "electron_masses_by_direction_mₑ": {"along b": 9.8, "normal to the ab plane": "over 50", "along a": "over 50"}, "electron_mass_within_layers_mₑ": 17, "electron_density_of_states_mass_mₑ": 13, "effective_density_of_conduction_states_at_300_K_per_cm3": 1.2e+21, "distance_to_the_next_conduction_band_of_its_spin_eV": 0.02, "hole_mass_mₑ": 38, "hole_masses_by_direction_mₑ": {"along b": 19, "at 2° from a": "over 50", "at 2° from the normal to the ab plane": "over 50"}, "hole_mass_within_layers_mₑ": 31, "hole_density_of_states_mass_mₑ": 12, "effective_density_of_valence_states_at_300_K_per_cm3": 1e+21, "distance_to_the_next_valence_band_of_its_spin_eV": 0.22}, "structure": {"cell": {"a": 11.778, "b": 7.321, "c": 10.967, "beta": 122.14}, "sites": [["Co", "4i", 0.0825, 0, 0.1948], ["Fe", "4i", 0.3583, 0, 0.6264], ["Br", "4i", 0.161, 0, 0.0328], ["Cl", "4i", 0.1832, 0, 0.6386], ["Cl", "4i", 0.3104, 0, 0.3993], ["Cl", "8j", 0.0085, 0.2587, 0.266]], "relaxed_in": "r²SCAN+U+rVV10 (U = 2.3 eV on Co and 2.5 eV on Fe)", "starting_structure": "a calculated one from the Alexandria database"}, "ground_state": {"method": "r²SCAN+U+rVV10", "program": "dft", "energy_above_hull_meV_per_atom": 109, "magnetic_order": "antiferromagnetic"}, "notes_on_the_results": {"notes": ["Electrons: 9.78 mₑ along b, 66 normal to the ab plane and 610 along a, with a harmonic mean of 25.2. Within the layers the mass runs from 9.78 mₑ along b to 66 normal to the ab plane, with a harmonic mean of 17.0, or 16.4 with the heavier counted as 50. Their density-of-states mass, with all bands and valleys, is 13.0 mₑ. At the edge's own wavevector, the next band of its spin lies 0.10 eV higher. Among the states within 0.1 eV of the edge, that vertical distance falls to about 0.02 eV.", "Holes: 19.1 mₑ along b, 68 at 2° from a and 83 at 2° from the normal to the ab plane, with a harmonic mean of 37.9. Within the layers the mass runs from 19.1 mₑ along b to 83 normal to the ab plane, with a harmonic mean of 31.0, or 27.6 with the heavier counted as 50. Their density-of-states mass, with all bands and valleys, is 11.9 mₑ. At the edge's own wavevector, the next band of its spin lies 0.39 eV lower. Among the states within 0.1 eV of the edge, that vertical distance falls to about 0.22 eV.", "The magnetic cell is twice as large as the crystal's primitive cell. That folds the bands, so the next band can be the same one, brought from another wavevector.", "The remaining notes are on the crystal's structure and ground state.", "Started from a learned potential's guess instead, DFT relaxes the crystal into another form, with space group C2/m and 26.91 Å³ per atom, which is 20 meV per atom lower, and which the energy above the hull doesn't count."], "on_the_method": {"known_error": "We have no test on magnets or on bands as narrow as its electrons' and holes', whose masses depend strongly on the functional and the U, and whose real carriers often hop as small polarons."}}, "run_times": {"this_property": ["r²SCAN+U+rVV10 single point with band energies, 7 runs (28 atoms, 48 k-points, spin-polarised): from 62 s (bands at 2 k-points) to 6.2 min (bands at 160 k-points) on 16 vCPUs, summing to 20 min.", "BoltzTraP2, band interpolation and Boltzmann transport (28 atoms, 32 bands, 37 irreducible k-points): 5 s on 4 vCPUs (AMD EPYC).", "Together these used 5.2 vCPU-hours."]}}